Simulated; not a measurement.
{"formula": "CaMg2Se3", "space_group": "Immm", "property": "elastic stiffness", "method": {"name": "r²SCAN, from the stresses under strains of about 1% with the atoms relaxed, at 0 K", "program": "dft", "known_error": "In our tests of r²SCAN on semiconductors and insulators without moments, the bulk modulus was typically 6% from the measured one (167 crystals), and the shear modulus 4%, mostly too high (57)."}, "notes": ["The constants are the independent ones, in Voigt's notation, with x along a and y in the plane of a and b.", "The first three moduli are a polycrystal's, as Hill's means of Reuss's and Voigt's bounds, and they give the sound speeds and the Debye temperature. The hydrostatic bulk modulus is a single crystal's, in the limit of zero pressure. The minimum conductivity is Cahill's estimate of what vibrations alone would carry in the same solid fully disordered, at high temperature, and isn't the crystal's.", "An elastically stable crystal can still have unstable vibrations.", "The remaining notes are on the crystal's structure and ground state.", "The gap in r²SCAN is typically 20 to 30% too narrow, by our tests."], "values": {"bulk_modulus_GPa": 59.9, "shear_modulus_GPa": 39.2, "young_modulus_GPa": 96.6, "poisson_ratio": 0.23, "elastically_stable": true, "elastic_constants_GPa": {"C11": 118, "C12": 29.5, "C13": 35.3, "C22": 115, "C23": 29.6, "C33": 118, "C44": 35.0, "C55": 38.6, "C66": 37.8}, "density_g_per_cm3": 4.02, "hydrostatic_bulk_modulus_GPa": 59.9, "bulk_modulus_bounds_GPa": [59.9, 59.9], "shear_modulus_bounds_GPa": [39.1, 39.4], "universal_anisotropy_index": 0.03, "bulk_over_shear_modulus": 1.53, "young_moduli_along_x_y_z_GPa": [104, 103, 103], "linear_compressibilities_along_x_y_z_per_TPa": [5.37, 5.95, 5.38], "longitudinal_sound_speed_km_per_s": 5.29, "transverse_sound_speed_km_per_s": 3.13, "mean_sound_speed_km_per_s": 3.46, "debye_temperature_K": 365, "minimum_lattice_thermal_conductivity_W_per_m_K": 0.81}, "structure": {"cell": {"a": 3.962, "b": 5.699, "c": 11.921}, "sites": [["Ca", "2a", 0, 0, 0], ["Mg", "4i", 0, 0, 0.333], ["Se", "2d", 0.5, 0, 0.5], ["Se", "4j", 0.5, 0, 0.1786]], "relaxed_in": "r²SCAN", "starting_structure": "a calculated one from the Alexandria database"}, "ground_state": {"method": "r²SCAN", "program": "dft", "energy_above_hull_meV_per_atom": 38, "magnetic_order": "none"}, "run_times": {"this_property": ["r²SCAN relaxation in a fixed cell for the elastic constants, 6 runs (6 atoms, 135 k-points): from 14 s (3 steps) to 19 s (4 steps) on 4 vCPUs (AMD EPYC), summing to 99 s."]}}